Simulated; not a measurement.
{"formula": "Sr3YCoO6", "space_group": "R-3c", "property": "surface energy and band edges", "of": {"face": "(0 2 -2 1)", "terminations": ["O, with SrYO (out of SrYO2) at 0.65 Å and O at 1.03 Å beneath it as cut", "O (out of SrYO2), with O at 0.35 Å, Sr2Co at 0.94 Å, O at 1.29 Å, O at 1.53 Å, SrYO2 at 1.92 Å and O at 2.32 Å beneath it as cut"]}, "method": {"name": "r²SCAN+U (U = 2.3 eV on Co) on a slab", "program": "dft"}, "notes": ["The cut isn't flat, but goes round some atoms.", "The cut breaks 26.0 Sr–O (2.56 to 2.70 Å), 2.6 Y–O (2.25 Å) and 1.3 Co–O (1.99 Å) bonds per nm², for the two new faces together.", "The slab's two sides differ, so its energy and stress are their means, and any pair of numbers is in the order of the terminations.", "With a U, the d or f electrons at a face may have several states, and no other was sought.", "The slab is bare and stoichiometric. A learned potential (PET-OMat) chose its cut.", "The remaining notes are on the crystal's structure and ground state.", "In a compound of low-spin Fe, Co or Ni without moments, the gap in r²SCAN+U can be too wide as well as too narrow."], "caution": "Some of these results are doubtful; see the notes after them.", "values": {"mean_surface_energy_J_per_m2": null, "ionisation_energy_eV": null, "electron_affinity_eV": null}, "structure": {"cell": {"a": 9.689, "c": 11.137}, "sites": [["Sr", "18e", 0.3689, 0, 0.25], ["Y", "6a", 0, 0, 0.25], ["Co", "6b", 0, 0, 0], ["O", "36f", 0.0214, 0.1736, 0.393]], "relaxed_in": "r²SCAN+U (U = 2.3 eV on Co)", "starting_structure": "a guess, made by putting other elements into another crystal's structure, and relaxing or resizing it with learned potentials", "slab": {"atoms": 110, "thickness_A": 19.6, "surface_cell": {"a": 9.3, "b": 9.3, "gamma": 117.2}}}, "ground_state": {"method": "r²SCAN+U", "program": "dft", "energy_above_hull_meV_per_atom": 0, "magnetic_order": "none"}, "notes_on_the_results": {"notes": ["As cut, the slab has an electric field inside, from a polar cut or from charge that passes between its sides, and it wasn't relaxed. Another termination of this face needn't have one. Such a field tilts a slab's levels, and makes its energy depend on its thickness. So its figures are unreliable, and none is given as a value."], "on_the_method": {"known_error": "None applies, since it gives no value."}}, "run_times": {"this_property": ["The learned potential PET-OMat, first guess at the structure, which DFT may not use (22 atoms): 7 s on 4 vCPUs (AMD EPYC).", "The learned potential PET-OMat, screening and relaxations of candidate slabs, 5 runs: from 50 s (at most 128 atoms, 1 face) to 5.1 min (at most 128 atoms, 12 faces) on 16 vCPUs (AMD EPYC), summing to 12 min.", "r²SCAN+U relaxation in a fixed cell, 7 runs (cell with vacuum): from 24 s (66 atoms, 6 k-points, 4 steps) to 14 min (132 atoms, 18 k-points, 6 steps) on 16 vCPUs, summing to 28 min.", "r²SCAN+U single point, 28 runs: from 11 s (66 atoms, 4 k-points, cell with vacuum) to 31 min (132 atoms, 45 k-points, cell with vacuum) on 16 vCPUs, summing to 2.5 h.", "r²SCAN+U single point, 4 runs (22 atoms): from 25 s (54 k-points) to 47 s (63 k-points) on 4 vCPUs (Intel Xeon), summing to 2.2 min.", "r²SCAN+U single point with band energies, 3 runs (cell with vacuum): from 1.7 min (110 atoms, 9 k-points, bands at 17 k-points) to 45 min (132 atoms, 45 k-points, bands at 17 k-points) on 16 vCPUs (Intel Xeon), summing to 50 min.", "r²SCAN+U single point with band energies, 2 runs (22 atoms, bands at 1 k-point): 12 s (3×3×3 k-mesh) and 13 s (32 k-points) on 4 vCPUs (Intel Xeon).", "HSE06 single point with band energies (22 atoms, 32 k-points, bands at 1 k-point): 18 s on 16 vCPUs (AMD EPYC).", "HSE06 single point, 3 runs (cell with vacuum): from 53 s (66 atoms, 4 k-points) to 17 min (88 atoms, 6 k-points) on 16 vCPUs, summing to 19 min.", "Together these used 69 vCPU-hours.", "These runs were for 9 cuts of its faces together."]}}